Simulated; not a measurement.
{"formula": "Nb6Zn7", "space_group": "R-3m", "property": "surface energy and work function", "of": {"face": "(0 0 0 1)", "terminations": ["Nb, with Zn at 0.48 Å beneath it as cut", "3 Zn, with Nb at 1.28 Å beneath it as cut"]}, "method": {"name": "r²SCAN on a slab", "program": "dft", "known_error": "In our r²SCAN tests, work functions were 0.2 eV too low on average and up to 0.7 (37 faces of 16 crystals), and five elements' mean surface energies within 21% of measurement; compounds' are untested."}, "notes": ["The surface stress is rough: in our test on one face of a metal, it went from 0.8 to 1.9 N/m with the mesh and the thickness.", "The cut breaks 40.8 Nb–Zn (2.91 to 2.98 Å), 13.6 Zn–Zn (2.53 Å) and 4.5 Nb–Nb (2.85 Å) bonds per nm², for the two new faces together.", "The slab's two sides differ, so its energy and stress are their means, and any pair of numbers is in the order of the terminations.", "The slab is bare and stoichiometric. A learned potential (PET-OMat) chose its cut and starting positions, from which r²SCAN relaxed it, with its middle held. A reconstruction may have been missed, and no other thickness was tried."], "values": {"mean_surface_energy_J_per_m2": 2.12, "work_function_eV": [3.93, 4.85], "mean_tensile_surface_stress_averaged_over_directions_N_per_m": 1.9, "outer_atoms_move_out_from_slab_middle_A": [{"Nb": -0.15}, {"Zn": -0.06}]}, "structure": {"cell": {"a": 5.049, "c": 27.27}, "sites": [["Nb", "6c", 0, 0, 0.1648], ["Nb", "6c", 0, 0, 0.3508], ["Nb", "6c", 0, 0, 0.4554], ["Zn", "3a", 0, 0, 0], ["Zn", "18h", 0.1641, 0.8359, 0.7419]], "relaxed_in": "r²SCAN", "starting_structure": "a calculated one from the Materials Project", "slab": {"atoms": 26, "thickness_A": 18.2, "surface_cell": {"a": 5.05, "b": 5.05, "gamma": 120.0}}}, "ground_state": {"method": "r²SCAN", "program": "dft", "energy_above_hull_meV_per_atom": 0, "magnetic_order": "none"}, "run_times": {"this_property": ["The learned potential PET-OMat, first guess at the structure, which DFT may not use (13 atoms): 11 s on 4 vCPUs (Intel Xeon).", "The learned potential PET-OMat, screening and relaxations of candidate slabs, 3 runs (at most 112 atoms): from 57 s (1 face) to 3.9 min (13 faces) on 16 vCPUs, summing to 6.2 min.", "r²SCAN relaxation in a fixed cell (26 atoms, 64 k-points, cell with vacuum, 6 steps): 48 s on 4 vCPUs (Intel Xeon 6975P-C).", "r²SCAN relaxation in a fixed cell, 4 runs (cell with vacuum): from 54 s (39 atoms, 32 k-points, 6 steps) to 4.8 min (78 atoms, 16 k-points, 8 steps) on 16 vCPUs (AMD EPYC), summing to 9.4 min.", "r²SCAN single point, 4 runs: from 45 s (26 atoms, 121 k-points, cell with vacuum) to 3.1 min (13 atoms, 1,056 k-points) on 4 vCPUs, summing to 6.3 min.", "r²SCAN single point, 5 runs: from 33 s (39 atoms, 66 k-points, cell with vacuum) to 3.9 min (78 atoms, 36 k-points, cell with vacuum) on 16 vCPUs, summing to 10 min.", "Together these used 7.4 vCPU-hours.", "These runs were for 5 cuts of its faces together."]}}